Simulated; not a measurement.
{"formula": "KAcTiS4", "space_group": "P2_1/m", "property": "refractive index and optical absorption", "method": {"name": "r²SCAN+rVV10 by independent particles, moved to HSE06's gap, without excitons, local fields, phonons or spin–orbit coupling", "program": "dft", "known_error": "In our tests on 54 crystals with direct gaps over 1.2 eV, it missed the refractive index measured below the gap by 3% on average, while Abbe numbers were about a quarter too high, and absorption near the edge was often only half the measured."}, "notes": ["The onsets share the error of HSE06's gap. In our tests on 150 semiconductors to which it gave 1 to 4 eV, HSE06 missed the measured gap by 0.3 eV on average, and was up to about 1 eV too narrow in ionic ones.", "Coordinates of k are in the reciprocal axes of the conventional cell.", "The remaining notes are on the crystal's structure and ground state.", "The gap in r²SCAN+rVV10 is typically 20 to 30% too narrow, by our tests."], "values": {"refractive_index_at_long_wavelengths": 2.24, "electronic_permittivity": 5.03, "refractive_index_at_589_nm": 2.37, "refractive_index_at_589_nm_by_polarisation": {"perpendicular to the ab plane": 2.3, "along b": 2.37, "along a": 2.45}, "birefringence_at_long_wavelengths": 0.122, "birefringence_at_589_nm": 0.151, "abbe_number": 12, "onset_of_direct_absorption_at_1_per_μm_eV": 3.39, "onset_above_band_gap_eV": 0.25, "onset_of_direct_absorption_at_10_per_μm_eV": 3.63, "direct_absorption_at_589_nm_per_μm": 0, "efficiency_of_an_ideal_solar_cell_0.5_μm_thick_by_direct_absorption_percent": 1.7}, "structure": {"cell": {"a": 6.984, "b": 6.686, "c": 8.688, "beta": 107.73}, "sites": [["K", "2e", 0.216, 0.25, 0.4313], ["Ac", "2e", 0.267, 0.25, 0.9442], ["Ti", "2e", 0.7115, 0.25, 0.8018], ["S", "2e", 0.8973, 0.25, 0.0648], ["S", "2e", 0.9141, 0.25, 0.6458], ["S", "4f", 0.5041, 0.0075, 0.235]], "relaxed_in": "r²SCAN+rVV10", "starting_structure": "a calculated one from the Alexandria database"}, "ground_state": {"method": "r²SCAN+rVV10", "program": "dft", "energy_above_hull_meV_per_atom": 12, "magnetic_order": "none"}, "notes_on_the_results": {"notes": ["Every transition is moved up by 0.70 eV, which makes the least direct gap 3.23 eV, as in HSE06. The band gap in HSE06 is 3.14 eV, and without phonons nothing is absorbed between the two.", "The transition across r²SCAN+rVV10's least direct gap, at a point near k = (0.25, 0, 0.06), is forbidden or nearly so: its Kane energy 2|p|²/m is under 0.01 eV. The first transition at that point whose mean Kane energy is 1 eV or more lies 0.43 eV higher.", "Some polarisation reaches 1 per μm at 3.34 eV, and at 3.60 eV all of them do, a spread of 0.26 eV. The first polarisation lies along b and the last at 40° from c, 90° apart.", "Up to 10 eV, the mean ε₂, smoothed by 0.1 eV, has peaks of 7.0 at 4.9 eV, 5.2 at 6.9 eV and 5.9 at 8.2 eV.", "Sunlight (AM1.5G) offers 1.2 mA/cm² above the band gap of 3.14 eV, of which a film 500 nm thick on a mirror, with no reflection at its front, absorbs 0.7 by direct transitions. With only the radiative loss of a perfect absorber with that gap, a film's efficiency would be 1.7%."]}, "run_times": {"this_property": ["HSE06 single point with band energies (14 atoms, 24 k-points, bands at 7 k-points): 21 s on 32 vCPUs (Intel Xeon).", "r²SCAN+rVV10 single point with independent-particle optics, 2 runs (14 atoms, 48 k-points): 71 s (1 k-point for the optics, 64 empty bands) and 20 min (103 empty bands, k·p interpolation between the k-points) on 4 vCPUs (Intel Xeon).", "Together these used 96 vCPU-minutes."]}}